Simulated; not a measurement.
{"formula": "RbTlThBr6", "space_group": "P-31c", "property": "spin–orbit splittings at the band edges", "method": {"name": "r²SCAN with spin–orbit coupling", "program": "dft", "known_error": "In our tests on 11 semiconductors with no atom heavier than tellurium, r²SCAN's split-off energies were typically 5% under the measured ones (in Carrier and Wei, arXiv:cond-mat/0403409), while its gaps are usually too narrow, and its spin splittings have had only one test against measurement (Sakano et al., arXiv:1205.3005)."}, "notes": ["The bands, and so the gap, were made self-consistent with spin–orbit coupling, with no atom moved.", "The crystal has an inversion, which with time reversal keeps every level twofold, so no band's spins are split.", "The ground state's gap with the coupling is from another run, whose band edges were sought in another way.", "The remaining notes are on the crystal's structure and ground state.", "Without spin–orbit coupling, the gap in r²SCAN+rVV10 of a halide of Tl or Pb is typically about 10% too narrow.", "With spin–orbit coupling a gap in r²SCAN+rVV10 is usually too narrow, so it needn't be nearer the real one than the gap without."], "values": {"r²SCAN_gap_without_the_coupling_eV": 3.93, "r²SCAN_gap_with_the_coupling_eV": 3.73, "valence_top_at": "Γ", "conduction_bottom_at": "H", "valence_spin_splitting_meV": 0, "valence_spin_splitting_coefficient_α_eV_Å": 0, "conduction_spin_splitting_meV": 0, "conduction_spin_splitting_coefficient_α_eV_Å": 0}, "structure": {"cell": {"a": 8.256, "c": 12.352}, "sites": [["Rb", "2c", "1/3", "2/3", 0.25], ["Tl", "2b", 0, 0, 0], ["Th", "2d", "2/3", "1/3", 0.25], ["Br", "12i", 0.0521, 0.3807, 0.6194]], "relaxed_in": "r²SCAN+rVV10", "starting_structure": "a calculated one from the Alexandria database"}, "ground_state": {"method": "r²SCAN+rVV10", "program": "dft", "energy_above_hull_meV_per_atom": 67, "magnetic_order": "none"}, "notes_on_the_results": {"notes": ["Without the coupling, neither edge is a threefold level that lies clear of the other bands, so no split-off energy is given."]}, "run_times": {"this_property": ["r²SCAN single point, 2 runs (18 atoms): 6 s (18 k-points) and 9 s (75 k-points) on 4 vCPUs (AMD EPYC).", "r²SCAN single point with band energies (18 atoms, 18 k-points, bands at 32 k-points): 6 s on 16 vCPUs (AMD EPYC).", "r²SCAN single point with band energies (18 atoms, 18 k-points, bands at 3 k-points): 7 s on 4 vCPUs (AMD EPYC).", "r²SCAN+SOC single point with band energies (18 atoms, 18 k-points, with a search for the band edges over many further k-points): 23 s on 16 vCPUs (Intel Xeon).", "Together these used 9.2 vCPU-minutes."]}}